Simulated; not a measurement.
{"formula": "Sc3AgIn2", "space_group": "P4/mmm", "property": "magnetic ground state among collinear orders", "method": {"name": "r²SCAN", "program": "dft", "known_error": "On metals with no moment on V to Ni or in an f shell in our tests, it told rightly whether a magnet has a net moment or is an antiferromagnet in 4 of 7, gave moments to 7 of 18 that have no magnetic order, and made weak magnets' moments several times too large. Its competing phases and elements may have used any of our builds. Put on one zero, their energies agreed within 0.13 meV per atom in nine of ten, but about one magnetic run in fifty ended in another state."}, "notes": ["The moments are spins alone, and a site's is that within a sphere whose radius is about 0.4 of its atom's shortest bond.", "A label such as Sc1 counts that element's sites, in the structure's order.", "r²SCAN can give a metal moments that are too large, or that the real one lacks, and can choose the wrong order."], "caution": "Some of these results are doubtful; see the notes after them.", "structure": {"cell": {"a": 3.353, "c": 11.514}, "sites": [["Sc", "1a", 0, 0, 0], ["Sc", "2g", 0, 0, 0.3486], ["Ag", "1d", 0.5, 0.5, 0.5], ["In", "2h", 0.5, 0.5, 0.1765]], "relaxed_in": "r²SCAN", "starting_structure": "a calculated one from the Alexandria database"}, "values": {"magnetic_order": "antiferromagnetic", "kind_of_order_is_decided_in_this_method": true, "net_moment_μB_per_formula_unit": 0.0, "site_moments_μB": {"Sc1": [0.36, -0.36], "Sc2": [0.16, -0.16]}, "list_of_orders": [{"order": "another order (0.3 μB on only 1/3 of the Sc)", "energy_meV_per_magnetic_atom": -2.6}, {"order": "spins opposed in none of the Sc1–Sc1 pairs at 3.36 Å, none of the Sc2–Sc2 pairs at 3.46 Å, all of the Sc1–Sc2 pairs at 3.99 Å and all at 5.22 Å", "energy_meV_per_magnetic_atom": 0}, {"order": "spins opposed in none of the Sc1–Sc1 pairs at 3.36 Å, none of the Sc2–Sc2 pairs at 3.46 Å and all of the Sc1–Sc2 pairs at 5.22 Å (0.2 μB on only half of the Sc)", "energy_meV_per_magnetic_atom": 12.4}]}, "ground_state": {"method": "r²SCAN", "program": "dft", "energy_above_hull_meV_per_atom": 19}, "notes_on_the_results": {"notes": ["By their coarse meshes of k-points, the list's energies can be several meV off.", "Spins are parallel out to 10.60 Å, and opposed in all of the Sc1–Sc1 pairs at 11.51 Å and in all at 11.99 Å. That leaves out the Sc atoms with smaller moments. The spins form alternating (001) layers, 11.5 Å apart.", "This is the lowest state found from 14 collinear starts. The list's distances and energies, per magnetic atom, are from rougher runs with fewer k-points, on the structure relaxed from parallel spins. The order that ends lowest has none of Sc1–Sc1 at 3.36 Å, all of Sc2–Sc2 at 3.46 Å, all of Sc1–Sc2 at 3.99 Å and all at 5.22 Å opposed. With the two compared states relaxed and with the full k-points, this state lies 1.8 meV per magnetic atom below the state that parallel spins led to. Some spins of a parallel start turned over by themselves, so there is no relaxed parallel state to compare with. The list leaves out further states, from +15.9 up. The atoms that count as magnetic here are 1/3 of the Sc."]}}